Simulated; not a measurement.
{"formula": "Co4Ir3", "space_group": "I4/mmm", "property": "magnetic ground state among collinear orders", "method": {"name": "r²SCAN", "program": "dft", "known_error": "On metals of V to Ni other than oxides and halides in our tests, it told rightly whether a magnet has a net moment or is an antiferromagnet in 82 of 96, made strong magnets' net moments 14% too large on average, and gave moments to 13 of 22 that have no magnetic order. Its competing phases and elements may have used any of our builds. Put on one zero, their energies agreed within 0.13 meV per atom in nine of ten, but about one magnetic run in fifty ended in another state."}, "notes": ["The moments are spins alone, and a site's is that within a sphere whose radius is about 0.4 of its atom's shortest bond.", "A label such as Co1 counts that element's sites, in the structure's order.", "The values with spin–orbit coupling rest on a further run, with no atom moved and the spins started along c. All the others leave it out.", "r²SCAN puts the magnetic metals Cr, Fe and Co too low in energy beside many of their compounds, so one that has been made can seem unstable, most of all where that element is among its competing phases.", "Plain r²SCAN's moments in the antiferromagnetic metals that we tested were about right where the measured ones are large, but 1 to 2 μB too high where those are about 2 μB or less. Plain r²SCAN also gives moments, small or large, to many metals that have no magnetic order.", "The magnetic orders were compared without spin–orbit coupling, which is strong on Ir, and can change which is lowest."], "caution": "Some of these results are doubtful; see the notes after them.", "values": {"magnetic_order": "antiferromagnetic", "kind_of_order_is_decided_in_this_method": true, "net_moment_μB_per_formula_unit": 0.0, "site_moments_μB": {"Co1": [2.08, -2.08], "Co2": [2.13, -2.13], "Ir1": [0.87, -0.87], "Ir2": [0.42, -0.42]}, "with_spin_orbit": {"sizes_of_spin_moments_μB": {"Co": 2.1, "Ir": {"from": 0.4, "to": 0.84}}}, "without_it_on_the_same_k_points": {"sizes_of_spin_moments_μB": {"Co": 2.11, "Ir": {"from": 0.42, "to": 0.89}}}, "list_of_orders": [{"order": "the ground state's order (spins opposed in none of the Co1–Co2 pairs at 2.40 Å, none of the Co2–Co2 pairs at 3.43 Å and all of the Co1–Co1 pairs at 5.72 Å)", "energy_meV_per_magnetic_atom": -16.1}, {"order": "parallel spins", "energy_meV_per_magnetic_atom": 0}, {"order": "spins opposed in none of the Co1–Co2 pairs at 2.40 Å, all of the Co2–Co2 pairs at 3.43 Å and all of the Co1–Co1 pairs at 5.72 Å (no moment on Ir)", "energy_meV_per_magnetic_atom": 20}, {"order": "spins opposed in all of the Co1–Co2 pairs at 2.40 Å, none of the Co2–Co2 pairs at 3.43 Å and all of the Co1–Co1 pairs at 5.72 Å (0.6 μB on Ir)", "energy_meV_per_magnetic_atom": 293}]}, "structure": {"cell": {"a": 2.758, "c": 23.061}, "sites": [["Co", "4e", 0, 0, 0.1347], ["Co", "4e", 0, 0, 0.4264], ["Ir", "2a", 0, 0, 0], ["Ir", "4e", 0, 0, 0.2909]], "relaxed_in": "r²SCAN", "starting_structure": "a calculated one from the Alexandria database"}, "ground_state": {"method": "r²SCAN", "program": "dft", "energy_above_hull_meV_per_atom": 57}, "notes_on_the_results": {"notes": ["By their coarse meshes of k-points, the list's energies can be several meV off.", "Spins are parallel out to 5.52 Å, and opposed in all of the Co1–Co1 pairs at 5.67 Å and in none of the Co1–Co2 pairs at 6.02 Å.", "This is the lowest state found from 29 collinear starts. The list's distances and energies, per Co, are from rougher runs with fewer k-points, on the structure relaxed from parallel spins. With the two compared states relaxed and with the full k-points, this state lies 17.4 meV per Co below parallel spins. The list leaves out further states, from +142 up."]}}